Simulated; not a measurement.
{"formula": "Ce6Ni6P17", "space_group": "I-43m", "property": "magnetic moments under pressure", "method": {"name": "r²SCAN, from cells of slightly less and more volume with the shape and atoms relaxed, at 0 K", "program": "dft", "known_error": "In our tests of r²SCAN on three strongly magnetic metals, the net moment's fall with pressure was within 12% of the measured one in two of them, but three times too small in YFe₂, and in 29 crystals whose d ln m/d ln V was 1 or more, another meta-GGA found no magnetic order in half, and typically differed by a factor of two in the rest."}, "notes": ["The remaining notes are on the crystal's structure and ground state.", "r²SCAN leaves the 4f electron of trivalent Ce at the Fermi level, which can make an insulator a metal. A partly filled 4f shell has several states in r²SCAN, and a calculation can end in one that is up to 0.1 eV per atom above the lowest.", "r²SCAN can give a metal moments that are too large, or that the real one lacks, and can choose the wrong order."], "caution": "Some of these results are doubtful; see the notes after them.", "values": {"log_moment_slope_with_log_volume": null, "hydrostatic_bulk_modulus_GPa": null}, "structure": {"cell": {"a": 10.101}, "sites": [["Ce", "12e", 0.2896, 0, 0], ["Ni", "12d", 0.25, 0.5, 0], ["P", "2a", 0, 0, 0], ["P", "8c", 0.213, 0.213, 0.213], ["P", "24g", 0.2001, 0.2001, 0.4323]], "relaxed_in": "r²SCAN", "starting_structure": "a calculated one from the Materials Project"}, "ground_state": {"method": "r²SCAN", "program": "dft", "energy_above_hull_meV_per_atom": 3, "magnetic_order": "ferrimagnetic", "kind_of_order_is_decided_in_this_method": false}, "notes_on_the_results": {"notes": ["Under pressure the energy jumps in a strained cell, as it does where the electrons end in another state, so the numbers that follow may be far off, and don't count as results. With 2% less and more volume (steps of 0.02 in ln V), and the shape and atoms relaxed, in the same magnetic order, the pressure changes by +2.09 and −1.87 GPa, which is a bulk modulus of 98.9 GPa. The integral of the spin density's size, which is 0.21 μB per atom, changes by −0.92% when squeezed and by +2.51% when stretched. Those make no single slope, as where the spin state changes. The squeezed side alone gives a d ln m/d ln V of 0.46 and the stretched side 1.26, and neither counts as a result.", "Its elastic constants didn't settle whether the structure is mechanically stable, and these results are for it with its symmetry kept.", "The remaining notes are on the crystal's structure and ground state.", "The magnetic order is undecided, since the lowest states are too close to rank with confidence."]}, "run_times": {"this_property": ["r²SCAN relaxation in a fixed cell, with its SCF unconverged, 9 runs (29 atoms, 192 k-points, spin-polarised): 16 to 21 min each on 16 vCPUs (AMD EPYC), summing to 2.9 h.", "r²SCAN relaxation in a fixed cell, 9 runs (29 atoms, 192 k-points, spin-polarised): from 61 min (5 steps) to 96 min (8 steps) on 32 vCPUs (AMD EPYC), summing to 11 h.", "Together these used 386 vCPU-hours."]}}